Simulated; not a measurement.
{"property": "capture of carriers at a defect's level", "host": "wurtzite GaN", "formula": "GaN", "space_group": "P6_3mc", "defect": "Be on a site of Ga next to a vacancy of N", "symbol": "Be_Ga–v_N", "level": "(+1/0)", "series": ["Capture at the levels of Be_Ga–v_N in wurtzite GaN", "Capture at the (+1/0) level of Be_Ga in wurtzite GaN, alone and with a neighbouring defect", "Capture at the (+1/0) level of v_N in wurtzite GaN, alone and with a neighbouring defect"], "method": "Every value is calculated by DFT, and not measured, in our plane-wave PAW DFT code. Each is under its method's name: the screened hybrid HSE06; DD-r²SCAN, which is r²SCAN with a share of 1/ε∞ = 0.184 of unscreened exact exchange; the middle-range hybrid HISS; or plain r²SCAN, whose gap is too narrow. The cell has 156 sites, on r²SCAN's lattice, with one mean-value k-point and smooth cutoffs centred on 480 eV (HSE06 and HISS) and 510 eV (DD-r²SCAN and r²SCAN). Each charge's start came from a search of many sites, shapes and spins in r²SCAN and HSE06, on an earlier build. HSE06 relaxed those starts. To find two states that a downhill path joins, one charge's structure is then given the other charge and relaxed. Each method relaxed both states at those spins, and followed each along the line through the minima, with closed shells kept unpolarised. Lower electronic states were searched for at both minima's structures, and not at the other points. The points take a looser SCF tolerance than the default, which moved a test's energy by under 0.2 meV. Where the carrier leaves its orbital on the defect, the difference of the two curves is extended as a straight line. Levels have Kumagai and Oba's correction (Phys. Rev. B 89, 195205), and count from that method's own band edges. The ions beyond the cell are added, as a second vibration that a point charge displaces, to the relaxation energies, Huang–Rhys factors, light, barriers and cross-sections. Cross-sections follow Alkauskas, Yan and Van de Walle (Phys. Rev. B 90, 075202), on each method's anharmonic curves. All take HSE06's electron–phonon coupling with the bands within 26 meV of the edge, uncorrected for the cell's charge, and a point charge's Sommerfeld factor at HSE06's harmonic mean mass. That analysis is by our own code. There is no spin–orbit coupling, dispersion term, vibrational entropy or narrowing of the gap by vibrations.", "lab_check": {"result": "This kind missed most of the marks that were set before it was compared with measurements. Only its levels passed. The figures are HSE06's, mostly for Si, Ge and GaN, and no gate oxide or silicon nitride was checked.", "levels": "Passed in HSE06 and DD-r²SCAN, and missed in the other two. 55 of 57 were found, and missed by 0.13 eV on average (10% of the gap), and by up to 0.67. DD-r²SCAN's missed by 0.13, HISS's by 0.18 and r²SCAN's by 0.28. Differences within a host missed by 0.14 eV, which is 90% of their mean size, though those over 0.2 eV had the right sign in 93% of pairs. The only three in oxides (Ga₂O₃ and ZnO) were all about 0.4 eV too shallow (34 to 71% of their depth). HSE06's gaps of GaN and AlN are 8% too narrow, and the other hybrids' 5 to 16% too wide. Oxides' gaps may be further off.", "relaxation_energies": "Missed. 20 were too large by 0.17 eV on average (53% of the measured mean), as an offset and not a factor, and the other hybrids' were larger still. In GaN about 0.07 eV of that comes from how the measured ones are defined. Changes within a host were good to 28%, and those over 0.1 eV had the right sign in 96% of pairs. Ten phonon energies were 37% too low, largely as they leave out the ions beyond the cell.", "light": "Missed. All 16 energies were too low, by 0.45 eV on average (17%; DD-r²SCAN's missed by 12% and HISS's by 11%) and by up to 1.3 in ZnO, though changes over 0.2 eV within a host all had the right sign. Ten widths in GaN were within 11% on average, but their order was unreliable.", "cross_sections": "Missed badly. 30 of 44 got a value. The 16 that release under three times their relaxation energy were off by a median factor of 10, and by up to 10⁵. The other 14 were off by a median factor of about 6,000, and by up to 10¹⁰ or more, nearly all too low, as were all 7 at attractive centres.", "barriers": "Missed. The cross-sections' own had a value for only 11, which missed by 0.02 eV on average, or as much as their size. Of the 16 classical barriers on the curves, 8 were under 0.1 eV, and the rest were 0.12 to 2.3 eV. So a high barrier or a small cross-section here doesn't show that the real capture is slow."}, "known_error": "A random sample, of 69 levels of 25 defects, was repeated in HSE06 in a cell about twice as large, at one k-point. In gaps over 2 eV the levels moved by 0.3% of the gap on average, the relaxation energies by 1.5% of their mean and the barriers by 5% of theirs. In narrower gaps those were 1.3%, 7% and 27%, the last mostly in a few cases. Cross-sections typically moved under twofold, but at worst by over 10⁵ (in Ge). By the later, fuller set of those repeats, about one in nine distances between the minima, and one in seven Huang–Rhys factors, moved by 10% or more. Searching 26 crossings in all coordinates changed their barriers by about 20% of their mean, and lowered 5 by over 0.1 eV. In a small cell, VASP's HSE06 repeated 172 sums of the two relaxation energies to 0.3% of their mean in the wider gaps, and to 0.5% in the narrower. In one more it ended in another electronic state, and was 55% higher. A barrier that rests on an extended curve is rough. Searching 61 defects again, with three times the random moves, found a lower state at 7 of their 183 stable charges (4%).", "definitions": "Q is the mass-weighted distance along the straight line from the higher charge's minimum (x = 0) to the lower's (x = 1). A charge's relaxation energy is its energy at the other's structure above its own minimum. Its phonon energy is from the cell's curvature along Q about that minimum, and its Huang–Rhys factor counts the phonons in its relaxation. A barrier on the curves is the least classical energy at which the two states meet, with the carrier at its band's edge. Tunnelling or a crossing off the line can make a real activation energy far lower, and a repulsive centre's field adds to it. Marcus's is (released − λ)²/4λ, for the mean relaxation energy λ, where the two are within twofold. A capture is inverted if it releases more than the final charge's relaxation energy. Light's energies are vertical ones, between the level and that band's edge. They're given where they lie in the gap and both charges keep the carrier on the defect, and don't show that it glows. A width is at half height, for a Gaussian. It takes one vibration along the line for all those in the cell, and so is narrower than they would give wherever soft and stiff ones both take part. A cross-section is for direct capture by many phonons alone, into one final structure, and is the coefficient over √(3kT/m), with the density-of-states mass. It leaves out capture through excited or hydrogen-like states, other vibrations, Auger capture and light, so a real one can be far larger. The carrier is taken to be in its band, though many oxides trap holes by themselves. A host's atom between the sites, with an empty site beside it, has sometimes just swung aside by about 1 Å, with its bonds whole. A small v is a vacancy.", "notes_with_values_in_HSE06_unless_they_name_another_method": ["Some of these results are doubtful; see the notes after them."], "band_gap_eV": {"HSE06": 3.21, "DD-r²SCAN": 3.69, "HISS": 4.06, "r²SCAN": 2.36}, "level_above_valence_band_eV": {"HSE06": 0.9, "DD-r²SCAN": 1.18, "HISS": 1.37, "r²SCAN": 0.36}, "distance_between_the_minima_u½Å": {"HSE06": 3.59, "DD-r²SCAN": 3.62, "HISS": 3.69, "r²SCAN": 3.49}, "longest_move_of_an_atom_Å": {"HSE06": 0.24, "DD-r²SCAN": 0.24, "HISS": 0.24, "r²SCAN": 0.23}, "part_of_each_relaxation_energy_from_ions_beyond_the_cell_eV": 0.14, "states": [{"charge": 1, "net_spin_μB": 1, "structure_in_HSE06": "One Be lies 0.48 Å from a 4-fold site of Ga, with 3 N at 1.71 Å. A 4-fold site of N is empty, 2.44 Å from the Be.", "relaxation_is_a_rough_one_from_an_extended_curve_in": "r²SCAN", "relaxation_energy_eV": {"HSE06": 0.88, "DD-r²SCAN": 0.91, "HISS": 1.01, "r²SCAN": 0.75}, "phonon_energy_meV": {"HSE06": 22, "DD-r²SCAN": 22, "HISS": 23, "r²SCAN": 21}, "Huang_Rhys_factor": {"HSE06": 36.0, "DD-r²SCAN": 37.0, "HISS": 40.0, "r²SCAN": 31.0}}, {"charge": 0, "net_spin_μB": 0, "structure_in_HSE06": "One Be lies 0.47 Å from a 4-fold site of Ga, with 3 N at 1.71 Å. A 4-fold site of N is empty, 2.42 Å from the Be.", "relaxation_energy_eV": {"HSE06": 0.99, "DD-r²SCAN": 1.01, "HISS": 1.08, "r²SCAN": 0.91}, "phonon_energy_meV": {"HSE06": 25, "DD-r²SCAN": 25, "HISS": 25, "r²SCAN": 24}, "Huang_Rhys_factor": {"HSE06": 36.0, "DD-r²SCAN": 36.0, "HISS": 38.0, "r²SCAN": 33.0}}], "electron_capture": {"reaction": "Be_Ga–v_N(+1) + e⁻ → Be_Ga–v_N(0)", "centre": "attractive", "energy_released_eV": {"HSE06": 2.31, "DD-r²SCAN": 2.51, "HISS": 2.69, "r²SCAN": 2.0}, "Marcus's_barrier_eV": {"HSE06": 0.51, "DD-r²SCAN": 0.63, "HISS": 0.65, "r²SCAN": 0.42}, "emitted_light_eV": {"HSE06": 1.32, "DD-r²SCAN": 1.51, "HISS": 1.61, "r²SCAN": 1.09}, "its_width_at_0_K_eV": {"HSE06": 0.42, "DD-r²SCAN": 0.42, "HISS": 0.43, "r²SCAN": 0.41}, "absorbed_light_that_frees_the_carrier_eV": {"HSE06": 3.19, "DD-r²SCAN": 3.43, "HISS": 3.71}, "doubts_on_the_cross_section": "An attractive centre often captures much faster through its hydrogen-like states.", "direct_multiphonon_cross_section_at_300_K_cm²": {"HSE06": 5.5e-18, "DD-r²SCAN": 2.2e-19, "HISS": 4.7e-20, "r²SCAN": 1.2e-16}, "its_range_among_the_hybrids_in_decades": 2.1, "in_HSE06": {"coupling_eV_per_u½Å": 0.074, "coupling_taken_at": "Be_Ga–v_N(0)", "Sommerfeld_factor_at_300_K": 7.4, "coefficient_at_300_K_cm³_per_s": 1.4e-10, "cross_section_cm²": {"150 K": 3.9e-19, "450 K": 4.7e-17}, "its_activation_energy_near_300_K_eV": 0.13}}, "hole_capture": {"reaction": "Be_Ga–v_N(0) + h⁺ → Be_Ga–v_N(+1)", "centre": "neutral", "energy_released_eV": {"HSE06": 0.9, "DD-r²SCAN": 1.18, "HISS": 1.37, "r²SCAN": 0.36}, "barrier_rests_on_an_extended_curve_in": "DD-r²SCAN and HISS", "barrier_on_the_curves_eV": {"HSE06": 0.0, "DD-r²SCAN": 0.02, "HISS": 0.04, "r²SCAN": 0.06}, "Marcus's_barrier_eV": {"HSE06": 0.0, "DD-r²SCAN": 0.01, "HISS": 0.02, "r²SCAN": 0.07}, "emitted_light_eV": {"DD-r²SCAN": 0.26, "HISS": 0.35}, "absorbed_light_that_frees_the_carrier_eV": {"HSE06": 1.9, "DD-r²SCAN": 2.18, "HISS": 2.44, "r²SCAN": 1.27}, "doubts_on_the_cross_section": "The coupling along the line is very weak, as it is where symmetry forbids it, so other vibrations, or a band just past the edge, may carry the capture.", "direct_multiphonon_cross_section_at_300_K_cm²": {"HSE06": 8.2e-17, "DD-r²SCAN": 4.5e-17, "HISS": 3.1e-17, "r²SCAN": 7e-18}, "its_range_among_the_hybrids_in_decades": 0.4, "in_HSE06": {"coupling_eV_per_u½Å": 0.0014, "coupling_taken_at": "Be_Ga–v_N(+1)", "Sommerfeld_factor_at_300_K": 1.0, "coefficient_at_300_K_cm³_per_s": 8.2e-10, "cross_section_cm²": {"150 K": 1.3e-16, "450 K": 5.8e-17}, "its_activation_energy_near_300_K_eV": -0.02}}, "agreement_between_methods": {"the_level_lies": {"in the gap's lower half": "HSE06, DD-r²SCAN, HISS and r²SCAN"}, "the_lower_barrier_on_the_curves_is": {"the hole's": "HSE06, DD-r²SCAN, HISS and r²SCAN"}, "the_electron's_capture_is": {"inverted": "HSE06, DD-r²SCAN, HISS and r²SCAN"}, "the_hole's_capture_is": {"inverted": "HSE06, DD-r²SCAN and HISS", "not inverted": "r²SCAN"}, "range_of_λ_among_the_hybrids_as_percent_of_its_mean": 11}, "atoms_in_HSE06": {"orbital_that_takes_the_carrier": "By Löwdin's projections at x = 0.5 and one k-point, which can make like atoms differ, it has 18% on Ga1 (mostly p), 18% on Ga2 (mostly p) and 18% on Ga3 (mostly p), and 7% on the half of the atoms that is furthest from the defect.", "bonds_and_near_distances_that_change_most_Å_from_+1_to_0": ["Ga2–Ga1 3.422 → 3.022", "Ga3–Ga1 3.424 → 3.028", "Ga2–Ga3 3.426 → 3.030", "N8–Ga3 1.898 → 1.951", "N6–Ga1 1.899 → 1.951", "Ga2–N9 1.898 → 1.951", "Ga3–N7 1.898 → 1.951", "N5–Ga2 1.898 → 1.950", "Ga1–N4 1.898 → 1.951"], "shortest_distances_between_a_vacancy's_neighbours_Å": ["Ga–Ga 3.42 → 3.02 (3.18 in the perfect crystal)", "Ga–Ga 3.42 → 3.03 (3.18 in the perfect crystal)", "Ga–Ga 3.43 → 3.03 (3.18 in the perfect crystal)", "Ga–Be 3.71 → 3.54 (3.18 in the perfect crystal)", "Ga–Be 3.71 → 3.54 (3.18 in the perfect crystal)", "Ga–Be 3.72 → 3.54 (3.18 in the perfect crystal)"], "columns": "atom | place at x = 0, in Å from the defect's middle | move to x = 1, in Å | moments at x = 0 and 1, in μB | Bader charges likewise", "nearest_atoms": ["Be1 | 0.00 0.00 -1.22 | 0.00 0.00 0.02 | 0.03 0.00 | 1.71 1.71", "N1 | -1.47 -0.85 -1.36 | 0.00 0.00 -0.01 | 0.01 0.00 | -1.86 -1.86", "N2 | 1.47 -0.85 -1.36 | 0.00 0.00 -0.01 | 0.01 0.00 | -1.86 -1.86", "N3 | 0.00 1.70 -1.36 | 0.00 0.00 -0.01 | 0.01 0.00 | -1.86 -1.86", "Ga1 | -1.71 -0.99 1.93 | 0.20 0.11 -0.05 | 0.18 0.00 | 1.41 1.26", "Ga2 | 1.71 -0.99 1.93 | -0.20 0.11 -0.05 | 0.17 0.00 | 1.41 1.27", "Ga3 | 0.00 1.98 1.93 | 0.00 -0.23 -0.05 | 0.17 0.00 | 1.41 1.27", "N4 | -3.16 0.01 1.21 | 0.04 -0.01 0.01 | 0.02 0.00 | -1.67 -1.67", "N5 | 3.16 0.01 1.21 | -0.04 -0.01 0.01 | 0.02 0.00 | -1.67 -1.67", "N6 | -1.58 -2.74 1.21 | 0.01 0.03 0.01 | 0.03 0.00 | -1.67 -1.67", "N7 | -1.59 2.74 1.21 | 0.02 -0.02 0.01 | 0.03 0.00 | -1.67 -1.67", "N8 | 1.59 2.74 1.21 | -0.02 -0.02 0.01 | 0.03 0.00 | -1.67 -1.67", "N9 | 1.58 -2.74 1.21 | -0.01 0.03 0.01 | 0.03 0.00 | -1.67 -1.67"]}, "curves_in_HSE06": {"columns": "x | Q in u½Å | the cell's energy in eV above its own minimum, of Be_Ga–v_N(+1) | of Be_Ga–v_N(0). Brackets mark a point that the curve leaves out, as one charge's electrons are changing their state there or before it, and a dash one that wasn't obtained.", "points": ["-2.02 | -7.25 | 2.555 | (5.281)", "-1.44 | -5.19 | 1.382 | (4.014)", "-0.93 | -3.33 | 0.588 | 2.757", "-0.44 | -1.57 | 0.135 | 1.652", "0.00 | 0.00 | 0.000 | 0.847", "0.25 | 0.90 | 0.046 | 0.492", "0.50 | 1.80 | 0.184 | 0.226", "0.75 | 2.70 | 0.414 | 0.058", "1.00 | 3.59 | 0.734 | 0.000", "1.39 | 5.00 | (1.252) | 0.155", "1.76 | 6.33 | – | 0.621", "2.12 | 7.62 | – | 1.427", "2.47 | 8.89 | – | 2.639"]}, "host_crystal": {"primitive_cell_Å": ["3.1839 0.0000 0.0000", "-1.5920 2.7574 0.0000", "0.0000 0.0000 5.1846"], "supercell_matrix": [[3, -1, 1], [-2, -3, 2], [1, -2, -2]], "nearest_image_Å": 12.6, "means_over_directions_in_r²SCAN": {"optical_permittivity": 5.43, "static_permittivity": 9.95, "mean_longitudinal_optical_phonon_meV": 91}, "masses_of_one_band_and_valley_in_HSE06": {"electron": {"density_of_states": 0.2, "harmonic_mean": 0.2}, "hole": {"density_of_states": 1.4, "harmonic_mean": 0.51}}}, "notes_on_the_results": {"notes_with_values_in_HSE06_unless_they_name_another_method": ["Be_Ga–v_N(+1) is never the lowest charge (a negative U), by at least 0.11 eV: +2 and 0 are equal at 1.02 eV from the valence band's edge."]}, "run_times": ["HSE06 relaxation and search for lower electronic states in our DFT code, 3 runs (155 atoms): 20 to 21 s each on one H100.", "HSE06 in our DFT code: both charges' relaxations, the points of both curves, and the searches for lower electronic states (155 atoms): 142 s on one H100.", "HSE06 relaxation of the perfect supercell, and band edges in the primitive cell, in our DFT code (156 atoms): 19 s on one H200.", "HSE06 electron–phonon couplings with the band edges in our DFT code (155 atoms): 120 s on one H100.", "DD-r²SCAN in our DFT code: both charges' relaxations, the points of both curves, and the searches for lower electronic states (155 atoms): 175 s on one H100.", "DD-r²SCAN relaxation of the perfect supercell, and band edges in the primitive cell, in our DFT code (156 atoms): 17 s on one H200.", "HISS in our DFT code: both charges' relaxations, the points of both curves, and the searches for lower electronic states (155 atoms): 228 s on one H100.", "HISS relaxation of the perfect supercell, and band edges in the primitive cell, in our DFT code (156 atoms): 28 s on one H200.", "r²SCAN in our DFT code: both charges' relaxations, the points of both curves, and the searches for lower electronic states (155 atoms): 712 s on 32 vCPUs (AMD EPYC 9755).", "r²SCAN relaxation of the perfect supercell, and band edges in the primitive cell, in our DFT code (156 atoms): 12 s on one H200."]}